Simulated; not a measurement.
{"formula": "Li2In2SiS6", "space_group": "Cc", "property": "elastic stiffness", "method": {"name": "r²SCAN, from the stresses under strains of about 1% with the atoms relaxed, at 0 K", "program": "dft", "known_error": "In our tests of r²SCAN on semiconductors and insulators without moments, the bulk modulus was typically 6% from the measured one (167 crystals), and the shear modulus 4%, mostly too high (57)."}, "notes": ["The constants are the independent ones, in Voigt's notation, with x along a and y in the plane of a and b.", "The first three moduli are a polycrystal's, as Hill's means of Reuss's and Voigt's bounds, and they give the sound speeds and the Debye temperature. The hydrostatic bulk modulus is a single crystal's, in the limit of zero pressure. The minimum conductivity is Cahill's estimate of what vibrations alone would carry in the same solid fully disordered, at high temperature, and isn't the crystal's.", "An elastically stable crystal can still have unstable vibrations.", "The remaining notes are on the crystal's structure and ground state.", "The gap in r²SCAN is typically 20 to 30% too narrow, by our tests."], "structure": {"cell": {"a": 12.17, "b": 7.077, "c": 12.15, "beta": 110.04}, "sites": [["Li", "4a", 0, 0.101, 0], ["Li", "4a", 0.2082, 0.2937, 0.6599], ["In", "4a", 0.0218, 0.4022, 0.3093], ["In", "4a", 0.344, 0.0694, 0.0046], ["Si", "4a", 0.2741, 0.2322, 0.2483], ["S", "4a", 0.0159, 0.2545, 0.4916], ["S", "4a", 0.2007, 0.2563, 0.0638], ["S", "4a", 0.2065, 0.0142, 0.7998], ["S", "4a", 0.2259, 0.4768, 0.3226], ["S", "4a", 0.3953, 0.2293, 0.6189], ["S", "4a", 0.4587, 0.2428, 0.3046]], "relaxed_in": "r²SCAN", "starting_structure": "a measured one from the Crystallography Open Database"}, "values": {"bulk_modulus_GPa": 30.2, "shear_modulus_GPa": 18.8, "young_modulus_GPa": 46.7, "poisson_ratio": 0.24, "elastically_stable": true, "elastic_constants_GPa": {"C11": 60.8, "C12": 22.2, "C13": 16.9, "C22": 42.9, "C23": 15.1, "C33": 65.5, "C44": 17.2, "C55": 20.7, "C66": 19.8, "C15": -5.0, "C25": -0.8, "C35": -3.2, "C46": -1.3}, "density_g_per_cm3": 3.13, "hydrostatic_bulk_modulus_GPa": 29.6, "bulk_modulus_bounds_GPa": [29.6, 30.8], "shear_modulus_bounds_GPa": [18.4, 19.2], "universal_anisotropy_index": 0.27, "bulk_over_shear_modulus": 1.61, "young_moduli_along_x_y_z_GPa": [47.1, 33.4, 58.3], "linear_compressibilities_along_x_y_z_per_TPa": [8.38, 15.6, 9.7], "longitudinal_sound_speed_km_per_s": 4.2, "transverse_sound_speed_km_per_s": 2.45, "mean_sound_speed_km_per_s": 2.72, "debye_temperature_K": 287, "minimum_lattice_thermal_conductivity_W_per_m_K": 0.64}, "measured": ["Measured: density 3.203 g/cm³ (monoclinic, from X-ray cell).", "Measured: density 3.203 g/cm³ (monoclinic, calculated from X-ray cell)."], "ground_state": {"method": "r²SCAN", "program": "dft", "energy_above_hull_meV_per_atom": 0, "magnetic_order": "none"}, "run_times": {"this_property": ["r²SCAN relaxation in a fixed cell for the elastic constants, 9 runs (22 atoms, 48 k-points): from 23 s to 53 s (both of those: 6 steps) on 16 vCPUs (AMD EPYC), summing to 6.0 min."]}}